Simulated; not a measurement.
{"formula": "MnPtO4", "space_group": "P2_1/c", "property": "band gap and magnetic moments under pressure", "method": {"name": "r²SCAN+U (U = 1.7 eV on Mn), from cells of slightly less and more volume with the shape and atoms relaxed, at 0 K", "program": "dft", "known_error": "In our tests of r²SCAN on nine mostly stiff crystals without moments, the gap's dE/d ln V was on average 1.0 eV from the measured one and its dE/dP 7 meV per GPa, though a soft crystal's error per GPa can be many times that, and those tests say nothing of a magnet's slopes."}, "notes": ["The slopes leave out spin–orbit coupling, which can change them.", "The remaining notes are on the crystal's structure and ground state.", "In our tests on oxides, the gap in r²SCAN with a U missed measured ones by 0.5 eV on average, and was about as often too wide as too narrow.", "r²SCAN+U can choose the wrong magnetic order, or give one to a crystal that really has none."], "structure": {"cell": {"a": 5.301, "b": 4.554, "c": 5.313, "beta": 110.84}, "sites": [["Mn", "2a", 0, 0, 0], ["Pt", "2d", 0.5, 0, 0.5], ["O", "4e", 0.1307, 0.1807, 0.3439], ["O", "4e", 0.3518, 0.6549, 0.6247]], "relaxed_in": "r²SCAN+U (U = 1.7 eV on Mn)", "starting_structure": "a calculated one from the Alexandria database"}, "values": {"gap_slope_with_pressure_meV_per_GPa": 14.0, "gap_slope_with_log_volume_eV": -3.21, "least_direct_gap_slope_with_log_volume_eV": -4.21, "log_moment_slope_with_log_volume": 0.59, "hydrostatic_bulk_modulus_GPa": 229}, "ground_state": {"method": "r²SCAN+U", "program": "dft", "energy_above_hull_meV_per_atom": 6, "band_gap_eV": 0.48, "band_gap_with_spin_orbit_eV": 0.39, "magnetic_order": "antiferromagnetic"}, "notes_on_the_results": {"notes": ["With 2% less and more volume (steps of 0.02 in ln V), and the shape and atoms relaxed, in the same magnetic order, the pressure changes by +4.76 and −4.38 GPa, which is a bulk modulus of 229 GPa. Each 1% of volume changes a by 0.45%, b by 0.21% and c by 0.44%, and the angles too.", "The r²SCAN+U gap changes by +63 meV when squeezed and by −65 meV when stretched, so dE/d ln V is −3.21 eV and dE/dP is 14.0 meV per GPa.", "The least direct gap changes by +84 meV when squeezed and by −85 meV when stretched, so its dE/d ln V is −4.21 eV and its dE/dP is 18.4 meV per GPa.", "The integral of the spin density's size, which is 0.55 μB per atom, changes by −1.13% when squeezed and by +1.24% when stretched, so d ln m/d ln V is 0.59."]}, "run_times": {"this_property": ["r²SCAN+U relaxation in a fixed cell, 7 runs (12 atoms, 288 k-points, spin-polarised): from 20 s (1 step) to 40 s (4 steps) on 16 vCPUs (AMD EPYC), summing to 3.5 min.", "r²SCAN+U single point with band energies, 3 runs (12 atoms, 288 k-points, spin-polarised): from 19 s (bands at 113 k-points) to 20 s (bands at 115 k-points) on 16 vCPUs (AMD EPYC), summing to 58 s.", "Together these used 71 vCPU-minutes."]}}